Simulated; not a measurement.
{"formula": "La3MgIr2", "space_group": "Ibam", "property": "a calculation that gave no result", "of": {"calculation": "a core-hole calculation", "settings": {"element": "Ir", "functional": "hse06"}}, "method": {"name": "a core-hole calculation in HSE06, for the crystal as relaxed in r²SCAN", "program": "dft"}, "structure": {"cell": {"a": 6.814, "b": 13.581, "c": 7.312}, "sites": [["La", "4a", 0, 0, 0.25], ["La", "8g", 0, 0.2771, 0.25], ["Mg", "4d", 0.5, 0, 0], ["Ir", "8j", 0.2176, 0.136, 0]], "relaxed_in": "r²SCAN", "starting_structure": "a calculated one from the Alexandria database"}, "ground_state": {"method": "r²SCAN", "program": "dft", "energy_above_hull_meV_per_atom": 7, "magnetic_order": "none"}, "notes_on_the_results": {"notes": ["The supercell needed more memory than a run is given here."]}, "run_times": {"this_calculation": ["HSE06 single point (12 atoms, 128 k-points): 63 s on 16 vCPUs (AMD EPYC).", "HSE06 ΔSCF core-level binding energy from a ground state and a spin-polarised core-hole run, out of memory (48 atoms, 32 k-points): 20 s on 32 vCPUs (AMD EPYC).", "Together these used 27 vCPU-minutes."]}}